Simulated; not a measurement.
{"formula": "La5Pt2Si2", "space_group": "Cmce", "property": "plasma frequency and Fermi velocity", "method": {"name": "r²SCAN", "program": "The DFT code and BoltzTraP2 26.3.1", "known_error": "In our tests on 28 metals, its plasma frequencies missed the measured ones by 13% in the median and were mostly too high, most of all in the magnets Fe and FeSn, at 1.7 and 2.6 times the measured."}, "notes": ["BoltzTraP2 interpolated the bands from 1332 irreducible k-points. The sums over the Fermi surface are at 300 K, without spin–orbit coupling. The plasma frequency is Drude's, unscreened. All electrons are taken to have one mean free path λ, which isn't calculated. Correlations that make electrons heavier are left out.", "These are the figures of the magnetic order that is given, and can change much with that order."], "caution": "The crystal's structure or ground state is in some doubt; see the notes after the results.", "structure": {"cell": {"a": 15.563, "b": 7.909, "c": 7.979}, "sites": [["La", "4a", 0, 0, 0], ["La", "16g", 0.1426, 0.1749, 0.3344], ["Pt", "8d", 0.1964, 0, 0], ["Si", "8f", 0, 0.111, 0.6106]], "relaxed_in": "r²SCAN", "starting_structure": "a calculated one from the Alexandria database"}, "values": {"plasma_frequency_eV": 1.92, "rms_fermi_velocity_1e5_m_per_s": 2.06, "resistivity_times_mean_free_path_1e-16_ohm_m2": 29.6, "lowest_plasma_frequency_eV": 1.5, "highest_plasma_frequency_eV": 2.15, "resistivity_times_mean_free_path_along_best_axis_1e-16_ohm_m2": 24.0, "resistivity_times_mean_free_path_along_worst_axis_1e-16_ohm_m2": 48.0, "spin_polarisation_of_current_percent": -7}, "ground_state": {"method": "r²SCAN", "program": "dft", "energy_above_hull_meV_per_atom": 48, "magnetic_order": "ferromagnetic"}, "notes_on_the_results": {"notes": ["The plasma frequency is 2.15 eV along c, 2.07 along b and 1.50 along a, with a root mean square of 1.92.", "The resistivity times λ is 24.0 × 10⁻¹⁶ Ω m² along c, 25.7 along b and 48.0 along a, with a harmonic mean of 29.6.", "The mean plasma frequency is 1.31 eV for the majority spin and 1.41 eV for the minority spin, which add in squares. In these sums the two spins have 0.48 and 0.44 states per eV and atom, with root-mean-square velocities of 1.94 and 2.18 × 10⁵ m/s. With one relaxation time, the current's spin polarisation is 7%, in favour of the minority spin.", "The remaining notes are on the crystal's structure and ground state.", "DFT often gives a metal weak moments that the real one lacks, so this one's may not be real."]}, "run_times": {"this_property": ["r²SCAN single point with band energies, 12 runs (18 atoms, 200 k-points, spin-polarised): from 68 s (bands at 36 k-points) to 3.1 min (bands at 320 k-points) on 16 vCPUs (AMD EPYC), summing to 28 min.", "BoltzTraP2, band interpolation and Boltzmann transport, 5 runs (18 atoms, 20 bands): from 4 s (36 irreducible k-points) to 16 s (1,332 irreducible k-points) on 4 vCPUs (AMD EPYC), summing to 36 s.", "Together these used 7.6 vCPU-hours."]}}